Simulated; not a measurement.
{"formula": "ZrCuSn", "space_group": "P6_3/mmc", "property": "orbital make-up of the electronic states", "method": {"name": "r²SCAN, with Löwdin's projections of the states", "program": "our DFT code", "known_error": "In our tests on 61 crystals, our DFT code and VASP agreed within 0.05 eV on a centre and 1 point on a share nine times in ten, but another choice of orbitals often changes a share by 10 to 60% of itself, and typically moves a centre by 0.1 eV, or by 0.3 for an early metal's d and 0.7 for a metal's p."}, "notes": ["Our DFT code projects the states on free atoms' orbitals, made orthogonal by Löwdin's method, and our own script averages over energy, so counts and shares are approximate.", "A shell's centre is the mean energy of the middle 80% of its filled states, over all its element's atoms, and its marks are the means around their 10% and 90% points. Its count includes its share of the bonds, so a formally empty shell has one too.", "Energies are from the Fermi level, and states are counted down to −12 eV, or −17 for Zr 4d, Sn 5s and Sn 5p. A shell may have gaps between its marks, so its centre is a mean and needn't be a level. Weight in a distant band can pull a mark far out, and the centre too.", "Densities of states are of both spins, and are converged to about 5%, except beside narrow peaks and in dips. Those at the Fermi level are averaged over about 0.1 eV, so beside a steep edge they take in its tail.", "The rest of the states lies in shells that aren't named, such as most elements' outer s, or in no orbital, as between the atoms. Most metals' empty p shells aren't projected on, so their neighbours' counts and shares take in part of that weight.", "These states are calculated without spin–orbit coupling, which would split Sn 5p."], "caution": "The crystal's structure or ground state is in some doubt; see the notes after the results.", "values": {"filled_shells": {"Zr 4d": {"electrons_per_atom": 3.2, "centre_eV": -2.22, "lower_mark_eV": -6.0, "upper_mark_eV": -0.4}, "Cu 3d": {"electrons_per_atom": 9.7, "centre_eV": -3.52, "lower_mark_eV": -4.3, "upper_mark_eV": -2.5}, "Sn 5s": {"electrons_per_atom": 1.3, "centre_eV": -8.46, "lower_mark_eV": -9.7, "upper_mark_eV": -4.7}, "Sn 5p": {"electrons_per_atom": 3.2, "centre_eV": -3.34, "lower_mark_eV": -5.6, "upper_mark_eV": -1.2}}, "states_at_the_fermi_level_per_eV_per_atom": 0.33, "mean_states_per_eV_per_atom_in_ranges_from_the_fermi_level": {"−1.5 to 0 eV": 0.54, "−0.3 to 0 eV": 0.38, "0 to 0.3 eV": 0.28, "0 to 1.5 eV": 0.58}, "shares_at_the_fermi_level_percent": {"Zr 4d": 73, "Sn 5p": 9, "Cu 3d": 7, "Sn 5s": 1, "the rest": 10}, "states_at_the_fermi_level_per_eV_per_atom_of_its_element": {"Zr 4d": 0.71, "Cu 3d": 0.071, "Sn 5s": 0.008, "Sn 5p": 0.088}}, "structure": {"cell": {"a": 4.452, "c": 6.503}, "sites": [["Zr", "2a", 0, 0, 0], ["Cu", "2c", "1/3", "2/3", 0.25], ["Sn", "2d", "1/3", "2/3", 0.75]], "relaxed_in": "r²SCAN", "starting_structure": "a calculated one from the Open Quantum Materials Database"}, "ground_state": {"method": "r²SCAN", "program": "our DFT code", "energy_above_hull_meV_per_atom": 20, "magnetic_order": "none"}, "notes_on_the_results": {"notes": ["Within 1.5 eV of the Fermi level the density of states, per eV and atom and averaged over about 0.1 eV, is highest (1.00) at −0.85 eV. It stays above half of that from −1.23 to −0.68 eV. Within 1.5 eV of the Fermi level it is lowest (0.26) at +0.25 eV.", "The remaining notes are on the crystal's structure and ground state.", "The crystal lies 20 meV per atom above another structure of this formula, one from the Materials Project in space group Pnma."]}, "run_times": {"this_property": ["Our DFT code, r²SCAN single point with density of states (6 atoms, 486 k-points, 2,890-point k-mesh for the density of states): 45 s on 4 vCPUs (Intel Xeon)."]}}